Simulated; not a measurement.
{"formula": "Cu3Cr4(PO4)6", "space_group": "P-1", "property": "surface energy and band edges", "of": {"face": "(0 0 1)", "terminations": ["half a plane of O, with Cr at 0.16 Å beneath it as cut", "half a plane of O, with Cr at 0.16 Å beneath it as cut"]}, "method": {"name": "r²SCAN+U (U = 1 eV on Cr) on a slab, with HSE06 for the band edges that are marked so", "program": "dft", "known_error": "Magnets with a gap are untested, and on ten faces of other crystals ionisation energies were on average 0.8 eV too low in r²SCAN and 0.4 eV off in HSE06, and up to 1.7 and 1.1 too low. No slab in those tests had a U."}, "notes": ["The slab was started in the crystal's magnetic order, and no other was tried at the face.", "The moments are sizes, for each element's outermost atoms, however deep those lie. Each is within a sphere whose radius is about 0.4 of its atom's shortest bond, so a change in that bond at the face changes the value by that alone.", "The cut leaves half of one plane on each side, and a face that ends in a whole plane can have very different values.", "The cut breaks 8.4 Cr–O (2.00 to 2.07 Å) and 4.2 Cu–O (2.08 Å) bonds per nm², for the two new faces together.", "The slab's two sides end in the same planes, but their atoms may lie differently, so its energy and stress are their means, and any pair of numbers has one for each.", "With a U, the d or f electrons at a face may have several states, and no other was sought.", "The slab is bare and stoichiometric. A learned potential (PET-OMat) chose its cut and starting positions, from which r²SCAN+U relaxed it, with its middle held. A reconstruction may have been missed.", "The remaining notes are on the crystal's structure and ground state.", "r²SCAN binds monovalent Cu in oxides too weakly against divalent Cu and the metal, by about 0.1 eV for each Cu atom in our test against measurement. So it makes Cu₂O unstable against CuO and Cu, though the real one is stable.", "r²SCAN+U can choose the wrong magnetic order, or give one to a crystal that really has none."], "caution": "The crystal's structure or ground state is in some doubt; see the notes after the results.", "values": {"mean_surface_energy_J_per_m2": 0.69, "ionisation_energy_eV": [6.5, 6.55], "electron_affinity_eV": [5.47, 5.53], "ionisation_energy_hse06_eV": [7.51, 7.57], "electron_affinity_hse06_eV": [4.26, 4.32], "mean_tensile_surface_stress_averaged_over_directions_N_per_m": 0.7, "outer_atoms_move_out_from_slab_middle_A": [{"O": 0.04}, {"O": 0.04}], "moment_within_spheres_of_topmost_atoms_μB": [{"Cr": 2.3, "Cu": 0.67}, {"Cr": 2.3, "Cu": 0.67}], "their_moment_within_spheres_in_the_crystal_μB": [{"Cr": 2.35, "Cu": 0.7}, {"Cr": 2.35, "Cu": 0.7}]}, "structure": {"cell": {"a": 6.23, "b": 7.824, "c": 9.296, "alpha": 106.66, "beta": 107.17, "gamma": 100.71}, "sites": [["Cu", "1a", 0, 0, 0], ["Cu", "2i", 0.288, 0.8182, 0.3008], ["Cr", "2i", 0.0476, 0.7098, 0.5205], ["Cr", "2i", 0.3811, 0.4582, 0.1087], ["P", "2i", 0.097, 0.6047, 0.8371], ["P", "2i", 0.2234, 0.145, 0.7636], ["P", "2i", 0.3994, 0.2377, 0.3694], ["O", "2i", 0.0086, 0.1872, 0.6563], ["O", "2i", 0.078, 0.5537, 0.6582], ["O", "2i", 0.1167, 0.5246, 0.1566], ["O", "2i", 0.1249, 0.8061, 0.9195], ["O", "2i", 0.2042, 0.9424, 0.6981], ["O", "2i", 0.2227, 0.202, 0.9378], ["O", "2i", 0.2497, 0.292, 0.4662], ["O", "2i", 0.287, 0.0347, 0.245], ["O", "2i", 0.3165, 0.5492, 0.922], ["O", "2i", 0.36, 0.739, 0.5014], ["O", "2i", 0.442, 0.3626, 0.2763], ["O", "2i", 0.4545, 0.262, 0.7622]], "relaxed_in": "r²SCAN+U (U = 1 eV on Cr)", "starting_structure": "a calculated one from the Open Quantum Materials Database", "slab": {"atoms": 222, "thickness_A": 24.8, "surface_cell": {"a": 9.05, "b": 10.87, "gamma": 76.8}}}, "ground_state": {"method": "r²SCAN+U", "program": "dft", "energy_above_hull_meV_per_atom": 4, "magnetic_order": "antiferromagnetic"}, "notes_on_the_results": {"notes": ["The remaining notes are on the crystal's structure and ground state.", "The crystal has moments on Cu, which has no U, and in our tests on such compounds the gap in r²SCAN+U was typically a third of HSE06's."]}, "run_times": {"this_property": ["The learned potential PET-OMat, first guess at the structure, which DFT may not use (74 atoms): 32 s on 4 vCPUs (AMD EPYC).", "The learned potential PET-OMat, screening and relaxations of candidate slabs, 6 runs: from 9 s (at most 96 atoms) to 17 min (at most 200 atoms, 9 faces) on 16 vCPUs, summing to 33 min.", "r²SCAN+U single point, 19 runs (spin-polarised): from 25 s (74 atoms, 16 k-points) to 15 min (222 atoms, 12 k-points, cell with vacuum) on 16 vCPUs, summing to 86 min.", "r²SCAN+U single point, 2 runs (spin-polarised): 19 min (74 atoms, 300 k-points) and 22 min (222 atoms, 30 k-points, cell with vacuum) on 32 vCPUs (Intel Xeon).", "r²SCAN+U relaxation in a fixed cell, 5 runs (spin-polarised, cell with vacuum): from 3.4 min (148 atoms, 4 k-points, 6 steps) to 14 min (222 atoms, 6 k-points, 7 steps) on 16 vCPUs (AMD EPYC), summing to 38 min.", "r²SCAN+U relaxation in a fixed cell (222 atoms, 9 k-points, spin-polarised, cell with vacuum, 6 steps): 11 min on 32 vCPUs (AMD EPYC).", "r²SCAN+U single point with band energies, 4 runs (spin-polarised): from 31 s (74 atoms, 12 k-points, bands at 1 k-point) to 20 min (222 atoms, 9 k-points, bands at 14 k-points, cell with vacuum) on 16 vCPUs (AMD EPYC), summing to 55 min.", "HSE06 single point (74 atoms, 8 k-points, spin-polarised): 79 s on 32 vCPUs (AMD EPYC).", "HSE06 single point, 3 runs (148 atoms, 4 k-points, spin-polarised, cell with vacuum): 16 min each on 16 vCPUs (AMD EPYC), summing to 47 min.", "Together these used 98 vCPU-hours.", "These runs were for 4 cuts of its faces together."]}}